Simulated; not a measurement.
{"material": "amorphous Si₉₀N₁₀ at 2.335 g/cm³", "family": "covalent amorphous films", "design": {"base": "Si", "second": "N", "second_percent": 10, "third": null, "third_percent": 0, "fourth": null, "fourth_percent": 0, "packing": 97}, "nominal_atomic_percent": {"N": 10.0, "Si": 90.0}, "method": "One cell of this glass, which learned potentials quenched from the melt and DFT then relaxed. One cell's values scatter about the glass's. Springs hindered gas molecules from forming while it was hot, and where there is Si they also hinder any O from bonding to C or H. The density is an input. So fast a quench leaves far more dangling bonds than a real film has, and the composition may really crystallise or unmix. VASP then calculated the cells in r²SCAN+rVV10 at one k-point, without spin. A cell counts as relaxed if no force is over 0.15 eV/Å. A learned potential proposes how the ions follow a strain or a field, and directions in which it slides are pinned. That can leave one cell's modulus a fifth too high. The moduli are Voigt's averages, an upper bound. Neighbours are counted within 0.4 Å of the sum of their covalent radii but not across four-membered rings, and their means are over the atoms other than hydrogen. The mean bond length averages each kind of bond's median, and leaves out bonds to hydrogen. The formation energy is from the elements' crystals and molecules, whose runs had their own cutoff and k-meshes, with no correction. The electrons' responses are plain r²SCAN's. The spectrum is of independent electrons on a finer mesh, with the empty bands raised by HSE06's shift. The index is at 633 nm, from ε∞ in a finite field, with that spectrum's dispersion. A defect's absorption can pull a cell's index below √ε∞.", "check_against_measurements": {"summary": "Against measurements on deposited films, at their measured densities, this method's mean error, and its root-mean-square error in a change, were: Young's modulus 15% high and 31% (9 cases, and 4 with no value); index 31% high and 76% (10 cases, and 7 with no value); dielectric constant κ 4% low and 23% (13 cases, and 1 with no value). Over amorphous materials of all sorts, they were 1% high and 2% for 50 bond lengths, and 1% high and 13% for 53 coordination numbers. The index did no better than predicting no change. No formation energy or thermal conductivity was compared.", "properties": {"Young's modulus": {"bar": "missed, with an error in a change of 31%, against a bar of 22% and 143% for predicting no change", "least_change_taken_as_resolved": "37%"}, "dielectric constant κ": {"bar": "missed, with an error in a change of 23%, against a bar of 15% and 40% for predicting no change", "least_change_taken_as_resolved": "27%"}, "mean bond length": {"bar": "missed, with an error in a change of 2.7% among films, against a bar of 2% and 22% for predicting no change", "least_change_taken_as_resolved": "4%"}, "mean coordination number": {"bar": "missed, with an error in a change of 13% (15% among films), against a bar of 10% and 69% for predicting no change", "least_change_taken_as_resolved": "17%"}}, "failed": {"refractive index": "an error in a change of 76%, against a bar of 3.5% and 18% for predicting no change"}}, "atoms_in_the_cell": {"N": 10, "Si": 90}, "density_g_per_cm3": 2.335, "youngs_modulus_gpa": 118.834, "mean_coordination": 3.88, "mean_bond_length_angstrom": 2.284, "formation_energy_ev_per_atom": 0.107, "pressure_gpa": -1.747, "bulk_modulus_gpa": 75.755, "shear_modulus_gpa": 47.973, "electronic_dielectric_constant": 13.865, "hse06_gap_between_levels_at_gamma_ev": 0.939, "failures": [], "structure_from_the_learned_potential": {"cubic_cell_side_angstrom": 12.379, "positions_angstrom": {"N": [[10.771, 12.315, 10.465], [2.798, 8.282, 7.745], [5.172, 5.189, 1.246], [9.363, 2.347, 10.407], [3.507, 9.742, 10.041], [5.125, 1.465, 8.825], [1.672, 9.794, 3.783], [5.246, 9.471, 7.621], [5.019, 7.498, 9.578], [6.964, 3.336, 7.667]], "Si": [[5.332, 2.709, 7.63], [1.107, 8.765, 7.865], [0.261, 6.763, 2.611], [10.678, 10.739, 6.546], [3.967, 11.379, 4.798], [8.164, 11.167, 12.058], [4.997, 11.104, 6.96], [6.69, 7.188, 3.525], [7.686, 3.913, 2.815], [11.373, 4.086, 4.696], [7.078, 9.815, 1.213], [1.831, 0.576, 7.785], [4.352, 2.356, 5.426], [4.106, 4.378, 8.673], [7.093, 12.131, 6.479], [1.687, 5.191, 1.432], [4.365, 4.51, 4.487], [8.622, 10.282, 3.05], [5.166, 4.965, 11.916], [9.499, 9.925, 8.491], [5.938, 1.487, 10.409], [7.308, 7.642, 0.191], [8.653, 0.579, 1.147], [10.065, 10.707, 10.671], [4.845, 10.575, 0.537], [3.571, 3.652, 10.919], [10.433, 11.747, 2.252], [11.975, 10.296, 1.145], [10.422, 0.585, 5.8], [12.085, 7.48, 6.352], [7.301, 1.498, 2.975], [8.276, 10.493, 5.38], [7.161, 4.537, 8.931], [12.314, 0.587, 11.003], [0.459, 8.165, 10.133], [3.382, 7.784, 6.137], [3.572, 1.716, 1.916], [11.787, 6.062, 9.669], [0.282, 9.073, 3.057], [9.077, 8.104, 3.839], [8.152, 11.843, 8.524], [10.264, 6.698, 2.305], [1.509, 2.886, 2.146], [0.731, 10.962, 6.987], [2.097, 2.218, 6.101], [11.198, 8.996, 11.719], [8.889, 2.48, 12.114], [3.26, 9.199, 4.202], [8.624, 7.728, 8.197], [0.189, 2.416, 0.217], [10.145, 4.155, 6.773], [1.496, 11.265, 4.744], [11.924, 0.238, 4.007], [4.442, 11.14, 10.578], [1.451, 4.178, 11.612], [4.124, 8.773, 8.778], [4.227, 1.679, 12.006], [4.986, 0.919, 3.653], [1.231, 11.23, 12.093], [6.905, 3.539, 11.209], [6.787, 5.769, 1.645], [10.52, 6.368, 7.718], [7.89, 3.591, 6.201], [11.065, 9.006, 4.897], [6.68, 5.027, 4.663], [5.687, 8.007, 6.645], [7.947, 8.259, 6.002], [2.286, 9.219, 11.214], [4.022, 0.111, 8.659], [5.324, 7.237, 11.268], [10.893, 2.018, 7.63], [3.872, 5.495, 2.359], [5.601, 6.307, 8.427], [10.357, 5.407, 11.384], [8.202, 1.409, 5.197], [9.992, 4.423, 2.779], [9.773, 0.98, 9.425], [2.642, 5.645, 5.641], [9.151, 4.039, 9.943], [3.142, 12.189, 0.642], [0.533, 2.362, 4.238], [3.917, 8.441, 0.434], [2.158, 4.244, 7.435], [0.493, 5.911, 4.776], [0.4, 1.899, 9.069], [10.648, 3.714, 0.629], [0.755, 4.226, 9.329], [4.376, 7.767, 2.72], [6.744, 11.697, 10.335], [9.644, 7.343, 0.078]]}}, "structure_relaxed_by_dft": {"cubic_cell_side_angstrom": 12.379, "positions_angstrom": {"N": [[10.788, 12.331, 10.457], [2.785, 8.223, 7.734], [5.102, 5.128, 1.216], [9.393, 2.36, 10.384], [3.522, 9.723, 10.006], [5.222, 1.437, 8.825], [1.604, 9.771, 3.868], [5.245, 9.429, 7.59], [5.002, 7.465, 9.558], [6.963, 3.364, 7.648]], "Si": [[5.338, 2.711, 7.653], [1.116, 8.787, 7.869], [0.177, 6.841, 2.626], [10.99, 10.883, 6.802], [3.982, 11.37, 4.773], [8.203, 11.144, 12.059], [5.068, 11.07, 6.912], [6.598, 7.111, 3.411], [7.657, 3.889, 2.785], [11.371, 4.115, 4.707], [7.034, 9.822, 1.178], [1.942, 0.645, 7.862], [4.365, 2.351, 5.446], [4.042, 4.354, 8.642], [7.238, 12.019, 6.433], [1.622, 5.237, 1.457], [4.323, 4.487, 4.465], [8.627, 10.223, 2.963], [5.125, 4.957, 11.876], [9.609, 9.935, 8.527], [5.971, 1.458, 10.445], [7.289, 7.623, 0.142], [8.658, 0.577, 1.14], [10.1, 10.714, 10.698], [4.824, 10.6, 0.478], [3.521, 3.65, 10.901], [10.438, 11.755, 2.234], [12.003, 10.326, 1.151], [10.458, 0.6, 5.846], [11.974, 7.596, 6.35], [7.313, 1.483, 2.978], [8.402, 10.321, 5.274], [7.186, 4.554, 8.902], [12.323, 0.6, 11.022], [0.464, 8.157, 10.152], [3.375, 7.765, 6.112], [3.582, 1.771, 1.946], [11.78, 6.06, 9.656], [0.168, 9.151, 3.137], [8.82, 7.999, 3.753], [8.224, 11.816, 8.514], [10.195, 6.683, 2.327], [1.494, 2.925, 2.177], [0.932, 11.031, 7.086], [2.106, 2.209, 6.104], [11.22, 8.995, 11.753], [8.888, 2.465, 12.101], [3.217, 9.179, 4.222], [8.617, 7.774, 8.268], [0.211, 2.407, 0.239], [10.135, 4.202, 6.77], [1.513, 11.286, 4.782], [11.939, 0.224, 4.034], [4.545, 11.071, 10.514], [1.425, 4.212, 11.641], [4.112, 8.739, 8.748], [4.182, 1.675, 11.974], [4.999, 0.931, 3.668], [1.26, 11.245, 12.089], [6.901, 3.536, 11.223], [6.734, 5.72, 1.574], [10.483, 6.416, 7.732], [7.9, 3.593, 6.182], [10.889, 9.279, 5.029], [6.65, 5.002, 4.633], [5.681, 7.94, 6.612], [7.981, 8.165, 6.015], [2.3, 9.222, 11.2], [4.116, 0.094, 8.641], [5.322, 7.229, 11.25], [10.942, 2.071, 7.63], [3.823, 5.461, 2.344], [5.535, 6.237, 8.429], [10.375, 5.403, 11.409], [8.231, 1.389, 5.201], [9.967, 4.395, 2.794], [9.808, 0.996, 9.39], [2.589, 5.662, 5.603], [9.113, 4.052, 9.978], [3.138, 12.247, 0.685], [0.523, 2.365, 4.259], [3.922, 8.444, 0.416], [2.098, 4.256, 7.384], [0.421, 6.001, 4.778], [0.439, 1.925, 9.1], [10.653, 3.695, 0.643], [0.771, 4.254, 9.342], [4.302, 7.741, 2.711], [6.814, 11.66, 10.315], [9.623, 7.347, 0.084]]}}, "run_times": ["melt and quenches on learned NEPs in LAMMPS, and an anneal on PET-MAD-S 1.6, 6 runs (100 atoms): 4,105 to 5,860 s each on 4 vCPUs (AMD EPYC).", "r²SCAN+rVV10 relaxation in VASP, 6 runs (100 atoms): 435 to 1,562 s each on 16 vCPUs (AMD EPYC, Intel Xeon).", "r²SCAN response to a field in VASP (100 atoms): 1,707 s on 16 vCPUs (AMD EPYC).", "r²SCAN+rVV10 force constants in VASP (100 atoms): 844 s on 16 vCPUs (AMD EPYC).", "r²SCAN+rVV10 elastic constants in VASP, 6 runs (100 atoms): 801 to 1,387 s each on 16 vCPUs (AMD EPYC, Intel Xeon).", "HSE06 levels in VASP, 4 runs (100 atoms): 117 to 210 s each on 16 vCPUs (AMD EPYC, Intel Xeon).", "r²SCAN optical spectrum in VASP, 4 runs (100 atoms): 716 to 925 s each on 16 vCPUs (AMD EPYC).", "r²SCAN response to a field in VASP, with no result, 3 runs: 123 to 6,366 s each on 16 vCPUs (AMD EPYC)."]}